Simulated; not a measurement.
{"formula": "Ti7TaC8", "space_group": "Fm-3m", "property": "core-level shift in X-ray photoemission", "of": {"line": "C 1s", "reference": "graphite, in space group 194"}, "method": {"name": "r²SCAN without spin–orbit coupling, with a core electron lifted to the Fermi level on one atom in a supercell of 64 atoms, and the valence electrons relaxed (ΔSCF). Our own script subtracts the reference crystal's result", "program": "VASP 6.6.1", "known_error": "In our tests on 43 lines of metals it missed the measured shifts by 0.3 eV on average, and Pd's and Pt's in intermetallics were about 0.6 too high."}, "notes": ["The sites of C are numbered as the structure lists them, and a value without a site is the mean over its atoms.", "A positive shift is a higher binding energy than the reference's. The initial-state part is from the level's depth in the ground state, and the screening part is positive where the hole is screened less well than in the reference. Satellites, vibrations and surfaces are left out.", "The level's depth is from the crystal's own cell, and the screening part from two runs of the supercell with the same settings, with the hole and without. There the hole's atom is a species of its own, and the others may have softer PAW files.", "The reference was calculated at its measured structure."], "structure": {"cell": {"a": 8.693}, "sites": [["Ti", "4a", 0, 0, 0], ["Ti", "24d", 0, 0.25, 0.25], ["Ta", "4b", 0.5, 0.5, 0.5], ["C", "8c", 0.25, 0.25, 0.25], ["C", "24e", 0.2489, 0, 0]], "relaxed_in": "r²SCAN", "starting_structure": "an ordered model of a disordered alloy, made by putting other elements into a structure from the Materials Project or the Crystallography Open Database and relaxing it with the learned potential PET-OMat"}, "values": {"binding_energy_from_the_fermi_level_eV": 281.68, "binding_energy_shift_eV": -2.72, "initial_state_part_eV": -1.31, "screening_part_eV": -1.41, "binding_energy_from_the_fermi_level_by_site_eV": {"C1": 281.58, "C2": 281.72}, "binding_energy_shift_by_site_eV": {"C1": -2.82, "C2": -2.68}, "initial_state_part_by_site_eV": {"C1": -1.38, "C2": -1.29}, "screening_part_by_site_eV": {"C1": -1.45, "C2": -1.39}, "counted_from": "the Fermi level", "reference_counted_from": "the Fermi level"}, "ground_state": {"method": "r²SCAN", "program": "our DFT code", "energy_above_hull_meV_per_atom": 0, "magnetic_order": "none"}, "run_times": {"this_property": ["VASP, r²SCAN ground state with its core levels, 2 runs: 23 s (4 atoms, 7,290 k-points) and 1.8 min (16 atoms, 8×8×8 k-mesh) on 16 vCPUs (AMD EPYC).", "VASP, r²SCAN ΔSCF core-level binding energy from a ground state and a core-hole run, 3 runs: from 4.1 min (64 atoms, 32 k-points) to 6.3 min (96 atoms, 48 k-points) on 16 vCPUs, summing to 16 min.", "Together these used 4.9 vCPU-hours.", "Its runs, timed or not, include those on its reference."]}}